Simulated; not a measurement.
{"material": "amorphous As₂₃Ga₂₃Ge₂₁Se₃₃", "family": "infrared chalcogenide glasses", "design": {"base": "Se", "second": "Ga", "second_percent": 23, "third": "As", "third_percent": 23, "fourth": "Ge", "fourth_percent": 21}, "nominal_atomic_percent": {"As": 23.0, "Ga": 23.0, "Ge": 21.0, "Se": 33.0}, "method": "One cell of this glass, which learned potentials quenched from the melt and DFT then relaxed. One cell's values scatter about the glass's. The melts were cooled under a load, which was chosen to bring six trial glasses near their measured densities. So fast a quench leaves more disorder than a real glass has, and the composition may really crystallise or unmix. VASP then calculated the cells in r²SCAN+rVV10 at one k-point, without spin. A learned potential proposes how the ions follow a strain or a field, and directions in which it slides are pinned. That can leave one cell's modulus a fifth too high. The moduli are Voigt's averages, an upper bound. Neighbours are counted within 0.4 Å of the sum of their covalent radii but not across four-membered rings, and their means are over the atoms. The mean bond length averages each kind of bond's median. The formation energy is from the elements' crystals and molecules, with no correction. The electrons' responses are plain r²SCAN's. The spectrum is of independent electrons on a finer mesh, with the empty bands raised by HSE06's shift. Tauc's line is fitted where α is 100,000 to 400,000 per cm. The index is at 1550 nm, from that spectrum alone. The index leaves out the defects' absorption, below the Tauc gap or under 0.25 eV in r²SCAN. A nearly gapless cell's index can be a fifth from the others'.", "check_against_measurements": {"summary": "Against measurements on chalcogenide films and glasses, this method's mean error, and its root-mean-square error in a change, were: density 3% low and 4% (32 cases, and 1 with no value); Young's modulus 14% low and 20% (32 cases); index 7% high and 11% (18 cases); dielectric constant κ 4% high and 24% (8 cases, and 2 with no value); Tauc gap 22% low and 29% (27 cases). Over amorphous materials of all sorts, they were 1% high and 2% for 50 bond lengths, and 1% high and 13% for 53 coordination numbers. Between like materials the Tauc gap did no better than predicting no change. There were too few cases to judge dielectric constant κ. No formation energy or thermal conductivity was compared.", "properties": {"density": {"bar": "met", "least_change_taken_as_resolved": "10%"}, "Young's modulus": {"bar": "missed, with an error in a change of 20%, against a bar of 13% and 44% for predicting no change", "least_change_taken_as_resolved": "22%"}, "refractive index": {"bar": "missed, with an error in a change of 11%, against a bar of 3.5% and 22% for predicting no change", "least_change_taken_as_resolved": "13%"}, "mean bond length": {"bar": "missed, with an error in a change of 2.7% among films, against a bar of 2% and 22% for predicting no change", "least_change_taken_as_resolved": "4%"}, "mean coordination number": {"bar": "missed, with an error in a change of 13% (15% among films), against a bar of 10% and 69% for predicting no change", "least_change_taken_as_resolved": "17%"}}, "failed": {"Tauc gap, between like materials": "an error in a change of 29%, against a bar of 9% and 24% for predicting no change"}}, "atoms_in_the_cell": {"As": 23, "Ga": 23, "Ge": 21, "Se": 33}, "density_g_per_cm3": 5.049, "youngs_modulus_gpa": 49.82, "mean_coordination": 3.32, "mean_bond_length_angstrom": 2.471, "formation_energy_ev_per_atom": -0.236, "static_dielectric_constant": 17.084, "refractive_index": 3.63, "tauc_gap_ev": 1.01, "bulk_modulus_gpa": 36.123, "shear_modulus_gpa": 19.612, "electronic_dielectric_constant": 11.708, "hse06_gap_between_levels_at_gamma_ev": 0.675, "failures": [], "structure_from_the_learned_potential": {"cubic_cell_side_angstrom": 13.534, "positions_angstrom": {"As": [[0.079, 10.715, 8.585], [7.373, 10.412, 10.944], [7.097, 11.564, 0.857], [11.787, 11.029, 5.756], [7.168, 7.967, 0.193], [4.102, 8.872, 10.056], [5.175, 11.186, 7.053], [12.461, 8.702, 7.905], [6.484, 11.441, 4.957], [2.326, 6.93, 8.157], [2.769, 12.866, 9.795], [4.252, 3.051, 5.354], [8.091, 12.407, 12.207], [11.933, 1.248, 10.084], [4.758, 13.036, 4.082], [10.208, 12.757, 1.967], [5.474, 9.742, 0.454], [8.974, 9.707, 3.025], [1.048, 3.526, 10.234], [6.0, 1.372, 5.081], [10.498, 10.414, 1.263], [10.463, 12.887, 9.387], [6.973, 0.232, 8.879]], "Ga": [[2.343, 1.548, 0.529], [12.673, 5.032, 9.855], [2.219, 10.407, 9.748], [0.446, 11.507, 4.747], [12.011, 11.205, 10.418], [7.231, 2.449, 3.25], [9.018, 9.686, 12.856], [2.583, 6.74, 0.055], [10.385, 7.828, 3.636], [10.054, 4.276, 3.786], [12.965, 9.583, 1.472], [2.962, 8.294, 3.482], [5.102, 3.535, 0.135], [4.436, 12.827, 11.643], [12.153, 0.456, 12.349], [0.052, 8.295, 5.753], [11.942, 5.965, 0.158], [6.077, 6.853, 2.172], [6.283, 6.521, 11.878], [5.966, 4.784, 5.608], [6.461, 5.56, 8.405], [1.514, 4.268, 2.778], [9.712, 5.048, 6.068]], "Ge": [[0.068, 4.008, 6.525], [10.01, 2.592, 11.137], [7.131, 11.324, 8.626], [2.826, 5.219, 9.846], [12.445, 8.273, 12.896], [5.353, 13.107, 1.666], [9.994, 11.635, 4.185], [12.894, 1.088, 4.488], [9.821, 8.23, 8.257], [4.623, 13.402, 8.179], [7.454, 2.978, 10.65], [11.84, 12.944, 7.327], [1.358, 2.504, 8.041], [1.113, 6.17, 6.19], [0.32, 0.35, 8.556], [12.552, 13.519, 2.238], [0.159, 7.173, 9.356], [3.857, 6.832, 11.482], [6.535, 0.622, 11.281], [5.084, 10.408, 11.673], [3.812, 2.26, 7.595]], "Se": [[11.019, 1.21, 5.914], [7.813, 3.895, 7.098], [0.584, 11.682, 2.288], [8.33, 12.959, 5.306], [7.191, 4.977, 3.486], [5.398, 6.781, 6.708], [2.592, 5.894, 4.3], [7.709, 6.751, 9.975], [10.165, 5.941, 1.932], [7.168, 4.377, 12.769], [6.414, 1.658, 1.069], [10.976, 4.894, 11.61], [13.121, 11.846, 12.428], [10.063, 1.36, 13.148], [0.722, 5.077, 0.595], [12.764, 8.007, 3.464], [3.375, 2.74, 12.304], [1.325, 0.142, 5.45], [9.569, 2.186, 2.87], [4.782, 3.811, 9.322], [4.229, 5.395, 1.475], [11.525, 4.327, 7.71], [2.108, 8.808, 1.298], [2.766, 2.257, 2.73], [13.387, 1.616, 0.606], [9.335, 7.388, 5.816], [5.3, 8.469, 3.743], [2.024, 9.713, 5.361], [0.817, 8.211, 11.479], [10.807, 9.041, 11.254], [9.133, 10.509, 7.576], [12.985, 3.552, 4.158], [3.313, 12.822, 0.362]]}}, "structure_relaxed_by_dft": {"cubic_cell_side_angstrom": 13.487, "positions_angstrom": {"As": [[0.174, 10.717, 8.471], [7.412, 10.486, 11.005], [7.028, 11.601, 0.972], [11.696, 11.024, 5.714], [7.182, 7.903, 0.228], [4.184, 8.835, 10.039], [5.115, 11.114, 7.096], [12.397, 8.713, 7.823], [6.393, 11.366, 4.956], [2.342, 6.941, 8.092], [2.835, 12.86, 9.857], [4.253, 3.091, 5.376], [8.15, 12.446, 12.296], [11.754, 1.276, 9.985], [4.68, 13.051, 4.185], [10.006, 12.705, 1.895], [5.496, 9.69, 0.548], [8.857, 9.598, 3.034], [1.071, 3.54, 10.208], [6.009, 1.406, 5.129], [10.247, 10.338, 1.178], [10.361, 12.79, 9.299], [6.999, 0.198, 8.919]], "Ga": [[2.262, 1.537, 0.545], [12.647, 5.053, 9.83], [2.318, 10.397, 9.658], [0.385, 11.474, 4.688], [12.025, 11.211, 10.297], [7.207, 2.48, 3.255], [8.994, 9.413, 12.647], [2.657, 6.723, 0.066], [10.352, 7.756, 3.577], [10.246, 4.164, 3.809], [12.697, 9.641, 1.371], [2.954, 8.261, 3.425], [5.062, 3.503, 0.153], [4.472, 12.802, 11.655], [11.989, 0.487, 12.254], [0.016, 8.261, 5.654], [11.989, 5.94, 0.187], [6.117, 6.792, 2.237], [6.276, 6.47, 11.866], [5.979, 4.81, 5.651], [6.552, 5.471, 8.447], [1.529, 4.292, 2.729], [9.758, 4.938, 6.061]], "Ge": [[0.127, 3.938, 6.509], [9.912, 2.729, 11.018], [7.147, 11.25, 8.604], [2.835, 5.21, 9.763], [12.501, 8.213, 12.83], [5.224, 13.087, 1.745], [9.894, 11.578, 4.129], [12.713, 1.096, 4.377], [9.819, 8.135, 8.23], [4.638, 13.341, 8.219], [7.358, 2.997, 10.658], [11.78, 13.023, 7.234], [1.339, 2.36, 8.062], [1.095, 6.14, 6.141], [0.191, 0.252, 8.716], [12.367, 13.486, 2.144], [0.154, 7.204, 9.3], [3.864, 6.781, 11.424], [6.554, 0.618, 11.34], [5.109, 10.379, 11.721], [3.793, 2.225, 7.598]], "Se": [[10.842, 1.272, 5.814], [7.844, 3.805, 7.096], [0.439, 11.622, 2.222], [8.263, 12.867, 5.347], [7.248, 4.994, 3.556], [5.49, 6.801, 6.82], [2.626, 5.871, 4.277], [7.818, 6.663, 10.025], [10.182, 5.838, 1.901], [7.154, 4.345, 12.787], [6.355, 1.634, 1.111], [10.931, 4.994, 11.568], [12.983, 11.822, 12.393], [9.925, 1.484, 13.035], [0.808, 5.023, 0.505], [12.729, 7.982, 3.331], [3.344, 2.705, 12.263], [1.224, 0.197, 5.283], [9.523, 2.197, 2.736], [4.783, 3.773, 9.331], [4.27, 5.387, 1.495], [11.521, 4.253, 7.718], [2.207, 8.793, 1.22], [2.76, 2.278, 2.72], [13.26, 1.659, 0.56], [9.376, 7.285, 5.788], [5.298, 8.415, 3.784], [2.009, 9.687, 5.268], [0.893, 8.294, 11.37], [10.866, 8.914, 11.136], [9.092, 10.394, 7.521], [12.934, 3.555, 4.084], [3.234, 12.758, 0.376]]}}, "run_times": ["melt and quench on a learned NEP in LAMMPS, and an anneal on PET-MAD-S 1.6, 6 runs (100 atoms): 996 to 1,182 s each on 4 vCPUs (AMD EPYC).", "r²SCAN+rVV10 relaxation in VASP, 6 runs (100 atoms): 388 to 793 s each on 16 vCPUs (AMD EPYC, Intel Xeon).", "r²SCAN response to a field in VASP, 4 runs (100 atoms): 1,309 to 1,713 s each on 16 vCPUs (AMD EPYC).", "r²SCAN+rVV10 force constants in VASP, 4 runs (100 atoms): 352 to 1,082 s each on 16 vCPUs (AMD EPYC, Intel Xeon).", "r²SCAN+rVV10 elastic constants in VASP, 6 runs (100 atoms): 592 to 1,141 s each on 16 vCPUs (AMD EPYC).", "HSE06 levels in VASP, 4 runs (100 atoms): 139 to 190 s each on 16 vCPUs (AMD EPYC).", "r²SCAN optical spectrum in VASP, 4 runs (100 atoms): 360 to 567 s each on 16 vCPUs (AMD EPYC)."]}